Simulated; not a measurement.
{"formula": "C8H14CuN4O8", "space_group": "P2_1/c", "property": "refractive index and optical absorption", "method": {"name": "r²SCAN+rVV10 by independent particles, moved to HSE06's gap, without excitons, local fields, phonons or spin–orbit coupling", "program": "dft", "known_error": "We have no test on magnets, and in our tests on 54 other crystals with direct gaps over 1.2 eV, it missed the refractive index measured below the gap by 3% on average."}, "notes": ["The onsets share the error of HSE06's gap. In our tests on nine magnetic oxides of copper, HSE06's gap was always wider than the measured one, by 1.4 eV on average.", "The remaining notes are on the crystal's structure and ground state.", "r²SCAN binds monovalent Cu in oxides too weakly against divalent Cu and the metal, by about 0.1 eV for each Cu atom in our test against measurement. So it makes Cu₂O unstable against CuO and Cu, though the real one is stable.", "Without a U, the gap in r²SCAN+rVV10 of a compound with moments on an open d shell can be several times too narrow.", "r²SCAN+rVV10 can choose the wrong magnetic order, or give one to a crystal that really has none."], "caution": "Some of these results are doubtful; see the notes after them.", "values": {"refractive_index_at_long_wavelengths": 1.62, "electronic_permittivity": 2.64, "refractive_index_at_589_nm": 1.64, "refractive_index_at_589_nm_by_polarisation": {"at 47° from c": 1.47, "along b": 1.69, "at 29° from a": 1.75}, "birefringence_at_long_wavelengths": 0.265, "birefringence_at_589_nm": 0.28, "abbe_number": 49, "onset_of_direct_absorption_at_1_per_μm_eV": 5.48, "onset_above_band_gap_eV": 1.15, "onset_of_direct_absorption_at_10_per_μm_eV": 5.81, "direct_absorption_at_589_nm_per_μm": 0, "efficiency_of_an_ideal_solar_cell_0.5_μm_thick_by_direct_absorption_percent": 0.0}, "structure": {"cell": {"a": 6.369, "b": 21.436, "c": 4.802, "beta": 108.12}, "sites": [["Cu", "2a", 0, 0, 0], ["C", "4e", 0.0794, 0.1777, 0.363], ["C", "4e", 0.216, 0.1145, 0.103], ["C", "4e", 0.2341, 0.1752, 0.2148], ["C", "4e", 0.325, 0.0794, 0.9226], ["O", "4e", 0.2516, 0.0237, 0.8574], ["O", "4e", 0.2616, 0.5516, 0.9184], ["O", "4e", 0.3405, 0.7202, 0.688], ["O", "4e", 0.4749, 0.1031, 0.8428], ["N", "4e", 0.0204, 0.6216, 0.1644], ["N", "4e", 0.0613, 0.0828, 0.1796], ["H", "4e", 0.0314, 0.2148, 0.4823], ["H", "4e", 0.1337, 0.6039, 0.068], ["H", "4e", 0.309, 0.5211, 0.0772], ["H", "4e", 0.3464, 0.2114, 0.1956], ["H", "4e", 0.3369, 0.7417, 0.5059], ["H", "4e", 0.3841, 0.5646, 0.8462], ["H", "4e", 0.4119, 0.6802, 0.6806]], "relaxed_in": "r²SCAN+rVV10", "starting_structure": "a measured one from the Crystallography Open Database"}, "ground_state": {"method": "r²SCAN+rVV10", "program": "dft", "energy_above_hull_meV_per_atom": 171, "magnetic_order": "ferromagnetic", "kind_of_order_is_decided_in_this_method": false}, "notes_on_the_results": {"notes": ["Every transition is moved up by 2.61 eV, which makes the least direct gap 4.33 eV, as in HSE06. That is also its band gap.", "The transition across r²SCAN+rVV10's least direct gap, at Γ, is forbidden or nearly so: its Kane energy 2|p|²/m is under 0.01 eV. The first transition at that point whose mean Kane energy is 1 eV or more lies 2.03 eV higher.", "Direct absorption that is under 1 per μm, but can still matter in a thick piece, begins at the least direct gap of 4.33 eV.", "Some polarisation reaches 1 per μm at 5.04 eV, but from 5.10 to 5.44 eV none does, and only at 5.95 eV do they all. The first polarisation lies along b and the last at 35° from c, 90° apart. In between, the strongest absorption falls back to 0.00 per μm, at 5.18 eV.", "Up to 11 eV, the mean ε₂, smoothed by 0.1 eV, has 5 peaks, of which the lowest in energy and the most prominent are 0.65 at 5.9 eV, 2.5 at 7.6 eV, 2.7 at 8.0 eV and 2.3 at 9.2 eV.", "The shift exceeds the gap that it corrects, so the strength of the absorption near the edge is uncertain. Where that absorption is strong, the index is uncertain too, even at long wavelengths. In a magnet one shift for all transitions is crude, and those within an ion's own shell, which colour many such crystals, are missing. Local fields, which are strong in a molecule or a molecular ion, would lower the index most along its bonds, and can halve the birefringence, though they hardly changed a carbonate's.", "A weaker band lies below the main absorption, and the onset at 1 per μm may be either's.", "The remaining notes are on the crystal's structure and ground state.", "Its volume ends 5% smaller than in the measured structure from which it began. The calculation leaves out thermal and zero-point expansion.", "The magnetic order is undecided, since the lowest states are too close to rank with confidence."]}, "run_times": {"this_property": ["HSE06 single point with band energies (70 atoms, 15 k-points, bands at 7 k-points, spin-polarised): 2.0 min on 32 vCPUs (Intel Xeon).", "r²SCAN+rVV10 single point with independent-particle optics (70 atoms, 80 k-points, 293 bands, k·p interpolation between the k-points, spin-polarised): 7.5 min on 16 vCPUs (Intel Xeon).", "r²SCAN+rVV10 single point with independent-particle optics (70 atoms, 80 k-points, 1 k-point for the optics, 89 empty bands, spin-polarised): 5.3 min on 16 vCPUs (Intel Xeon).", "Together these used 4.5 vCPU-hours."]}}